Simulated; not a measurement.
{"formula": "Hf6ZnAl2", "space_group": "P-62m", "property": "plasma frequency and Fermi velocity", "method": {"name": "r²SCAN", "program": "The DFT code and BoltzTraP2 26.3.1", "known_error": "In our tests on 28 metals, its plasma frequencies missed the measured ones by 13% in the median and were mostly too high, most of all in the magnets Fe and FeSn, at 1.7 and 2.6 times the measured."}, "notes": ["BoltzTraP2 interpolated the bands from 120 irreducible k-points. The sums over the Fermi surface are at 300 K, without spin–orbit coupling. The plasma frequency is Drude's, unscreened. All electrons are taken to have one mean free path λ, which isn't calculated. Correlations that make electrons heavier are left out."], "caution": "Some of these results are doubtful; see the notes after them.", "values": {"plasma_frequency_eV": 4.0, "rms_fermi_velocity_1e5_m_per_s": 3.99, "resistivity_times_mean_free_path_1e-16_ohm_m2": 13.1, "lowest_plasma_frequency_eV": 1.7, "highest_plasma_frequency_eV": 6.5, "resistivity_times_mean_free_path_along_best_axis_1e-16_ohm_m2": 5.16, "resistivity_times_mean_free_path_along_worst_axis_1e-16_ohm_m2": 57.1}, "structure": {"cell": {"a": 7.844, "c": 3.377}, "sites": [["Hf", "3f", 0.3941, 0, 0], ["Hf", "3g", 0.7308, 0, 0.5], ["Zn", "1a", 0, 0, 0], ["Al", "2d", "1/3", "2/3", 0.5]], "relaxed_in": "r²SCAN", "starting_structure": "a calculated one from the Alexandria database"}, "ground_state": {"method": "r²SCAN", "program": "dft", "energy_above_hull_meV_per_atom": 36, "magnetic_order": "none"}, "notes_on_the_results": {"notes": ["The plasma frequency is 1.70 eV in the ab plane and 6.50 along c, with a root mean square of 4.00. On their own k-mesh, these sums have 0.77 states per eV and atom at the Fermi level.", "The resistivity times λ is 57.1 × 10⁻¹⁶ Ω m² in the ab plane and 5.16 along c, with a harmonic mean of 13.1.", "Its free electrons move almost only along one direction. Such a metal often opens a gap by a Peierls distortion, which needs a larger cell or less symmetry than the relaxation allows."]}, "run_times": {"this_property": ["r²SCAN single point with band energies (9 atoms, 300 k-points, bands at 56 k-points): 42 s on 4 vCPUs (Intel Xeon).", "r²SCAN single point with band energies, 2 runs (9 atoms, 300 k-points): 14 s (bands at 120 k-points) and 25 s (bands at 320 k-points) on 16 vCPUs (AMD EPYC).", "BoltzTraP2, band interpolation and Boltzmann transport, 2 runs (9 atoms, 9 bands): 3 s (56 irreducible k-points) and 4 s (120 irreducible k-points) on 4 vCPUs (Intel Xeon).", "Together these used 14 vCPU-minutes."]}}